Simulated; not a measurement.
{"formula": "KCeSiS4", "space_group": "P2_1/m", "property": "vacancy", "of": {"defect": "S vacancy", "site": ["S", "4f", 0.501, 0.0029, 0.2288], "charge": 0}, "method": {"name": "r²SCAN+rVV10 supercell, relaxed in a fixed cell", "program": "dft", "known_error": "In 25 pure metals the vacancy's energy was 0.3 eV from the measured one on average and up to 1.1 eV off, and five vacancies other than O's in compounds with a gap were 0.2 to 1.1 eV too low; no alloy or metallic compound was checked, and of magnetic compounds only two oxides, whose O vacancies were 0.3 and 0.9 eV too high."}, "notes": ["It is in a ferromagnetic supercell of 84 atoms that repeats every 13.1 Å.", "Without a U, a semilocal functional misjudges the 4f shell of Ce. So a vacancy that changes the number of 4f electrons may be 1 eV or more off, and in an oxide one that adds to them is probably too cheap.", "In the compound the chemical potential of S is at most its element's, and wherever it is lower, the vacancy costs less by as much.", "Only the neutral defect was calculated, though in a crystal with a gap a charged one may cost less.", "An element's sites are numbered in the order in which the structure lists them.", "The remaining notes are on the crystal's structure and ground state.", "r²SCAN leaves the 4f electron of trivalent Ce at the Fermi level, which can make an insulator a metal. A partly filled 4f shell has several states in r²SCAN, and a calculation can end in one that is up to 0.1 eV per atom above the lowest.", "r²SCAN+rVV10 can choose the wrong magnetic order, or give one to a crystal that really has none."], "caution": "Some of these results are doubtful; see the notes after them.", "values": {"formation_energy_with_its_atom_put_in_its_element_eV": 2.94, "the_same_with_no_atom_moved_eV": 3.5, "element_as": "orthorhombic S₈ (space group Fddd)", "change_of_net_moment_muB": 0.0}, "structure": {"cell": {"a": 6.53, "b": 6.539, "c": 8.581, "beta": 107.59}, "sites": [["K", "2e", 0.2251, 0.25, 0.4336], ["Ce", "2e", 0.2651, 0.25, 0.9468], ["Si", "2e", 0.7112, 0.25, 0.8116], ["S", "2e", 0.8952, 0.25, 0.064], ["S", "2e", 0.9071, 0.25, 0.6575], ["S", "4f", 0.501, 0.0029, 0.2288]], "relaxed_in": "r²SCAN+rVV10", "starting_structure": "a measured one from the Crystallography Open Database"}, "ground_state": {"method": "r²SCAN+rVV10", "program": "dft", "energy_above_hull_meV_per_atom": 0, "magnetic_order": "ferromagnetic", "kind_of_order_is_decided_in_this_method": false}, "notes_on_the_results": {"notes": ["Those differ slightly, which adds to the error of any difference between the runs, and can by itself fail a check.", "Of the sites that DFT relaxed, the cheapest is S3.", "Relaxing moves the nearest atom, Si, by 0.39 Å inwards. The distances that shorten by 0.4 Å or more, to under 3.6 Å, are 1 Ce–S from 3.43 to 2.98 Å and 1 Ce–Si from 3.85 to 3.24 Å.", "The crystal's gap in r²SCAN+rVV10 is 0.84 eV, and the vacancy leaves no level deep in it, and no free electrons or holes. Its filled levels lie in the valence band or near it, so any electrons that it frees lie that low, which doesn't rule out a deep donor.", "The vacancy is set against the supercell relaxed without it, which lies 0.10 eV under the undistorted crystal. A learned potential (PET-OMat) gave DFT its first guesses. It finds the crystal itself ready to distort, as DFT does, so it didn't look for other minima, and one may be lower. From the undistorted crystal, DFT reached the same energy. Also relaxed: S2, 0.13 eV higher (its largest move is Si's 0.26 Å); S1, 0.24 eV higher (its largest move is Si's 0.45 Å).", "The remaining notes are on the crystal's structure and ground state.", "The magnetic order is undecided, since the lowest states are too close to rank with confidence.", "Beside the open 4f shell of trivalent Ce, the gap in r²SCAN+rVV10 usually opens at the 4f levels, and one of this size was typically a third of HSE06's in our tests."]}, "run_times": {"this_property": ["The learned potential PET-OMat, relaxations of a supercell with a vacancy (83 atoms, 3 defect positions): 84 s on 16 vCPUs (AMD EPYC).", "r²SCAN+rVV10 relaxation in a fixed cell, 3 runs (9 k-points, spin-polarised): from 9.1 min to 11 min (both of those: 83 atoms, 10 steps) on 16 vCPUs (AMD EPYC), summing to 29 min.", "r²SCAN+rVV10 relaxation in a fixed cell, with its SCF unconverged, 3 runs (83 atoms, 9 k-points, spin-polarised): 29 to 43 min each on 16 vCPUs (AMD EPYC), summing to 1.8 h.", "r²SCAN+rVV10 relaxation in a fixed cell, 3 runs (83 atoms, 9 k-points, spin-polarised): from 90 min (5 steps) to 2.4 h (8 steps) on 32 vCPUs (AMD EPYC), summing to 5.6 h.", "r²SCAN+rVV10 single point, 2 runs (14 atoms, spin-polarised): 39 s (54 k-points) and 73 s (144 k-points) on 16 vCPUs (AMD EPYC).", "r²SCAN+rVV10 single point, 3 runs (83 atoms, spin-polarised): from 44 min (9 k-points) to 2.4 h (24 k-points) on 32 vCPUs (AMD EPYC), summing to 4.2 h.", "r²SCAN+rVV10 single point, 3 runs (spin-polarised): from 4.4 min (83 atoms, 9 k-points) to 7.3 min (83 atoms, 24 k-points) on 16 vCPUs (AMD EPYC), summing to 18 min.", "r²SCAN+rVV10 single point, with its SCF unconverged, 3 runs (83 atoms, spin-polarised): from 27 min (9 k-points) to 65 min (24 k-points) on 16 vCPUs (AMD EPYC), summing to 2.0 h.", "Together these used 389 vCPU-hours.", "Its runs, timed or not, include those on the perfect crystal, but not any shared ones behind its element's energy."]}}